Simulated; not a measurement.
{"fragment": "cyclo[C(CCH)CCHCHCH]", "formula": "C7H4", "face": "Rh(211)", "about": "Part of a network of reactions for the thermal atomic layer deposition of Rh on itself. The slab was cut from the crystal at rev-vdW-DF2's lattice (a = 3.811 Å), and is 8.4 Å thick, with its lowest 50% of atoms held. It has (111) terraces three atoms wide, between (100) steps. In rev-vdW-DF2's tests of this slab with Cl, CO and an adatom, a finer k-mesh than the energies' moved an energy of adsorption by up to 0.02 eV (1.3%), a wider cell (where the site was the same) by 0.006 eV (0.4%), and more held layers by 0.03 eV (1.7%), where the percentages are of those energies' mean size. The clean slab has no moment in rev-vdW-DF2, but r²SCAN+rVV10 has a magnetic state that is 2 meV an atom lower, which isn't used.", "method": "Plane-wave PAW DFT. rev-vdW-DF2 made the structures and vibrations, from starts that learned potentials proposed, and r²SCAN+rVV10, optB88-vdW and RPBE are single points on those structures. optB88-vdW is close kin to rev-vdW-DF2, so their agreement shows little, and RPBE has no dispersion, so it binds large fragments too weakly. A star marks what is adsorbed. Each fragment is alone in its cell on a clean face, where a film that grows is crowded and rough. Energies are electronic, with no zero-point energy unless they say so. The slab is Rh72, with its lowest 36 atoms held, in a cell of 1.07 nm² by 25 Å, with a dipole correction. Its k-mesh is 2×2 shifted for structures and 3×3 for energies, which are extrapolated from a Gaussian smearing of 0.2 eV. Each energy had a search for lower electronic states. rev-vdW-DF2's also tested for a magnet, and the other methods have spin only where it found one. Free molecules and solids were relaxed in rev-vdW-DF2 too, in cells and meshes of their own, and each method has one cutoff for them and the slab. Atoms count as bonded within 1.22 times the sum of their covalent radii plus 0.1 Å, and hollows of different stacking aren't told apart. Wavenumbers are with the slab held still, so by the reduced mass the stretch of a bond to one of its atoms is too low, by up to about half where that atom is much the lighter.", "search": "The learned potential PET-MAD relaxed 112 starts, which were made by docking it at random sites. It then tried 96 changes to the lowest. Another learned potential relaxed 144 more starts. DFT relaxed 4 of the proposed structures.", "known_errors": ["Against 9 binding energies of H, O and small molecules on Ru, Rh and Ir, derived from measurements, the mean absolute error was 0.33 eV (29% of the mean size) in rev-vdW-DF2, 0.49 (43%) in r²SCAN+rVV10, 0.33 (29%) in optB88-vdW and 0.29 (25%) in RPBE. In rev-vdW-DF2, all of them were too strong. RPBE's error is mostly that of NH₃ and two alkanes, which it binds too weakly or not at all. In rev-vdW-DF2, 7 differences between them of over 0.2 eV (0.61 on average) were 25% off, and 100% had the right sign. So rev-vdW-DF2 missed our pass mark (0.2 eV and 25%, with differences under 50% off and 85% right in sign). Trends between faces are barely tested. No measured case had a halogen, a precursor or a large ligand, or was on Mo or a compound.", "A random 75 early fragments were searched again, about three times as hard and from another seed. In rev-vdW-DF2 that found a state over 0.1 eV lower (3% of a mean formation energy) in 6 of them, by at most 0.8 eV. The larger ones among them had had about 50 to 65 starts on PET-MAD, where later ones have 112."], "first_starts_that_became_something_else_on_PET-MAD": {"cyclo[C(CCH)CCCHCH]* + H*": 2, "[C]1[CH][CH]2[C][C]1[CH][CH]2*": 1, "cyclo[C(CCH)CCHCHC]* + H*": 1, "cyclo[C(CHC)CCHCHCH]*": 1, "others": 1}, "formation_energy_eV": {"reaction": "7 CH4(g) → cyclo[C(CCH)CCHCHCH]* + 12 H2(g)", "rev-vdW-DF2": 6.43, "r²SCAN+rVV10": 7.05, "optB88-vdW": 6.7, "RPBE": 9.31, "range": "2.88 eV, 39% of their mean size (0.62 eV without RPBE)", "signs": "agree"}, "in_rev-vdW-DF2": {"bonded": "C to 2 Rh (×3); C to 1 Rh (×3); C to 3 Rh", "bonds_to_the_slab_Å": {"C1–Rh(s)": [2.06, 2.08], "C3–Rh(s)": [2.04, 2.21], "C4–Rh(s)": [2.28], "C5–Rh(s)": [1.98, 2.36, 2.52], "C6–Rh(s)": [2.46, 2.47], "C8–Rh(s)": [2.17], "C10–Rh(s)": [2.11]}, "own_bonds_Å": {"C1–C3": 1.44, "C3–C4": 1.43, "C4–C5": 1.47, "C5–C6": 1.45, "C6–C8": 1.45, "C4–C10": 1.47, "C8–C10": 1.47}, "bader_charge_e": -0.7, "bader_charges_e": {"C1": -0.22, "C3": -0.18, "C4": -0.07, "C5": -0.19, "C6": -0.11, "C8": -0.1, "C10": -0.1}, "work_function_eV": {"clean": 5.15, "with_it": 4.56}, "d_band_centre_of_the_bonded_atoms_when_clean_eV": -1.77, "largest_move_of_a_slab_atom_Å": 0.16, "wavenumbers_cm-1": "130 183 249 293 335 349 369 406 494 546 563 601 682 713 736 771 775 838 890 949 1009 1013 1058 1087 1177 1211 1287 1293 1358 2961 3043 3063 3091", "poses_and_their_eV_above_it_on_the_structures_mesh": [["C to 2 Rh (×3); C to 1 Rh (×3); C to 3 Rh", 0.0], ["C to 2 Rh (×3); C to 1 Rh (×4)", 0.37], ["C to 3 Rh; C to 2 Rh (×2); C to 1 Rh (×4)", 0.39], ["C to 2 Rh (×3); C to 1 Rh (×4)", 0.47]], "structure_Å": "C1 0.00 0.00 0.63; H2 -0.34 0.73 1.39; C3 1.41 -0.26 0.50; C4 2.11 -1.43 0.91; C5 3.51 -1.71 0.56; C6 3.85 -2.99 1.15; H7 4.87 -3.33 1.35; C8 2.68 -3.53 1.82; H9 2.75 -4.23 2.66; C10 1.58 -2.57 1.69; H11 0.84 -2.43 2.48; Rh(s) -0.18 0.42 -1.38; Rh(s) -1.48 -1.33 0.03; Rh(s) 1.93 -1.35 -1.36; Rh(s) 2.29 1.23 -0.59; Rh(s) 4.04 -3.05 -1.31; Rh(s) 4.47 -0.47 -0.65; Rh(s) 2.57 -4.83 0.09; Rh(s) 0.45 -3.22 0.04"}, "run_times": ["a search for a fragment's poses with the learned potential PET-MAD (83 atoms): 689 s on 16 vCPUs (AMD EPYC).", "relaxations with a learned potential, and not DFT (83 atoms): 29 s on one shared H100.", "rev-vdW-DF2 relaxation of a slab, 5 runs (72 to 83 atoms): 34 to 315 s each on 16 vCPUs (AMD EPYC, Intel Xeon).", "rev-vdW-DF2 single point on a slab, with a search for lower electronic states, 3 runs (72 to 83 atoms): 25 to 1,058 s each on 16 vCPUs (AMD EPYC, Intel Xeon).", "r²SCAN+rVV10 single point on a slab, with a search for lower electronic states, 2 runs (72 to 83 atoms): 122 to 159 s each on 16 vCPUs (AMD EPYC).", "optB88-vdW single point on a slab, with a search for lower electronic states, 2 runs (72 to 83 atoms): 38 to 48 s each on 16 vCPUs (AMD EPYC).", "RPBE single point on a slab, with a search for lower electronic states, 2 runs (72 to 83 atoms): 29 to 45 s each on 16 vCPUs (AMD EPYC).", "rev-vdW-DF2 force constants of an adsorbate by finite differences in the DFT code, 2 runs (83 atoms): 522 to 585 s each on 16 vCPUs (AMD EPYC)."]}